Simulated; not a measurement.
{"formula": "C15H11IO4", "space_group": "P-1", "property": "band gap", "method": {"name": "HSE06, without phonons or spin–orbit coupling, but for the values that name the coupling", "program": "dft", "known_error": ""}, "notes": ["HSE06's band edges were sought on its k-mesh, at points where the ground state's bands lie at or near their edges, and where its own levels pointed to a narrower gap. So a place that symmetry doesn't fix is usually taken from those bands, and is only rough.", "The change that spin–orbit coupling makes to the gap is from HSE06 made self-consistent with it.", "Coordinates of k are in the reciprocal axes of the conventional cell."], "values": {"band_gap_eV": 3.67, "gap_type": "indirect", "valence_top_at": "zone-boundary point k = (0, 0, 0.5)", "conduction_bottom_at": "near k = (0.13, −0.25, 0.07)", "least_direct_gap_eV": 3.7, "least_direct_gap_at": "zone-boundary point k = (0, 0, 0.5)", "band_gap_with_spin_orbit_eV": 3.59, "gap_type_with_spin_orbit": "indirect, but nearly direct", "least_direct_gap_with_spin_orbit_eV": 3.62}, "structure": {"cell": {"a": 7.22, "b": 8.001, "c": 11.819, "alpha": 76.65, "beta": 85.29, "gamma": 83.7}, "sites": [["C", "2i", 0.0357, 0.2742, 0.4703], ["C", "2i", 0.0579, 0.2443, 0.59], ["C", "2i", 0.0695, 0.8474, 0.333], ["C", "2i", 0.1165, 0.7896, 0.5682], ["C", "2i", 0.1871, 0.753, 0.9093], ["C", "2i", 0.1837, 0.7492, 0.0269], ["C", "2i", 0.2199, 0.6136, 0.7416], ["C", "2i", 0.219, 0.9115, 0.3719], ["C", "2i", 0.2245, 0.6013, 0.8679], ["C", "2i", 0.2166, 0.5928, 0.106], ["C", "2i", 0.2416, 0.8813, 0.492], ["C", "2i", 0.2576, 0.4413, 0.0671], ["C", "2i", 0.2628, 0.445, 0.9485], ["C", "2i", 0.3148, 0.4117, 0.423], ["C", "2i", 0.3446, 1.0124, 0.287], ["H", "2i", 0.0508, 0.8721, 0.2402], ["H", "2i", 0.1724, 0.2925, 0.6224], ["H", "2i", 0.162, 0.8737, 0.8465], ["H", "2i", 0.1557, 0.8687, 0.0561], ["H", "2i", 0.21, 0.5875, 0.1987], ["H", "2i", 0.2785, 0.5028, 0.479], ["H", "2i", 0.2856, 0.3205, 0.1294], ["H", "2i", 0.3094, 0.0276, 0.195], ["H", "2i", 0.3545, 0.9307, 0.5258], ["H", "2i", 0.4008, 0.2995, 0.4687], ["H", "2i", 0.3905, 0.4721, 0.3437], ["O", "2i", 0.1301, 0.766, 0.6875], ["O", "2i", 0.15, 0.3582, 0.387], ["O", "2i", 0.2851, 0.5058, 0.6892], ["O", "2i", 0.4777, 0.0786, 0.3092], ["I", "2i", 0.3253, 0.2042, 0.9039]], "relaxed_in": "r²SCAN+rVV10", "starting_structure": "a measured one from the Crystallography Open Database"}, "ground_state": {"method": "r²SCAN+rVV10", "program": "dft", "energy_above_hull_meV_per_atom": 268, "band_gap_eV": 2.91, "band_gap_with_spin_orbit_eV": 2.83, "magnetic_order": "none"}, "notes_on_the_results": {"notes": ["The remaining notes are on the crystal's structure and ground state.", "Its volume ends 6% smaller than in the measured structure from which it began. The calculation leaves out thermal and zero-point expansion."]}, "run_times": {"this_property": ["HSE06 single point with band energies, 2 runs (62 atoms): 15 s (8 k-points, bands at 2 k-points) and 26 s (18 k-points, bands at 7 k-points) on 32 vCPUs (AMD EPYC).", "HSE06+SOC single point with band energies (62 atoms, 8 k-points, bands at 2 k-points): 98 s on 32 vCPUs (AMD EPYC).", "Together these used 74 vCPU-minutes."]}}